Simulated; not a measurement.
{"formula": "Rb3LiNp2S6", "space_group": "C2/m", "property": "refractive index and optical absorption", "method": {"name": "r²SCAN+rVV10 by independent particles, moved to HSE06's gap, without excitons, local fields, phonons or spin–orbit coupling", "program": "dft", "known_error": "We have no test on magnets, and in our tests on 54 other crystals with direct gaps over 1.2 eV, it missed the refractive index measured below the gap by 3% on average."}, "notes": ["Spin–orbit coupling, which is left out, splits a partly filled f shell, and may change the gap and this spectrum markedly.", "The onsets share the error of HSE06's gap. We have no test on such magnets, and in our tests on four magnetic dioxides of actinides HSE06 missed the measured gap by 0.3 eV on average.", "The remaining notes are on the crystal's structure and ground state.", "A partly filled 5f shell has several states in r²SCAN, and a calculation can end in one that is up to 0.1 eV per atom above the lowest, with another gap and another ranking of the magnetic orders.", "The ground state's moments on neptunium are the spins alone, without the orbital moments that spin–orbit coupling brings. The real moments on neptunium, and their order, may be quite different, or they may vanish.", "r²SCAN puts the filled 5f levels of neptunium too high and the empty ones too low, so the real gap may be much wider than r²SCAN's.", "With spin–orbit coupling a gap in r²SCAN+rVV10 is usually too narrow, so it needn't be nearer the real one than the gap without.", "r²SCAN+rVV10 can choose the wrong magnetic order, or give one to a crystal that really has none."], "caution": "Some of these results are doubtful; see the notes after them.", "values": {"refractive_index_at_long_wavelengths": 2.15, "electronic_permittivity": 4.64, "refractive_index_at_589_nm": 2.28, "refractive_index_at_589_nm_by_polarisation": {"perpendicular to the ab plane": 2.14, "at 31° from a": 2.32, "at 31° from b": 2.38}, "birefringence_at_long_wavelengths": 0.146, "birefringence_at_589_nm": 0.239, "abbe_number": null, "onset_of_direct_absorption_at_1_per_μm_eV": 2.53, "onset_above_band_gap_eV": 0.01, "onset_of_direct_absorption_at_10_per_μm_eV": 3.56, "direct_absorption_at_589_nm_per_μm": 0, "efficiency_of_an_ideal_solar_cell_0.5_μm_thick_by_direct_absorption_percent": 11.3}, "structure": {"cell": {"a": 7.022, "b": 12.186, "c": 7.903, "beta": 106.98}, "sites": [["Rb", "2a", 0, 0, 0], ["Rb", "4g", 0, 0.3426, 0], ["Li", "2d", 0, 0.5, 0.5], ["Np", "4h", 0, 0.1672, 0.5], ["S", "4i", 0.2166, 0, 0.6881], ["S", "8j", 0.2395, 0.3248, 0.6945]], "relaxed_in": "r²SCAN+rVV10", "starting_structure": "a calculated one from the Alexandria database"}, "ground_state": {"method": "r²SCAN+rVV10", "program": "dft", "energy_above_hull_meV_per_atom": 12, "magnetic_order": "antiferromagnetic"}, "notes_on_the_results": {"notes": ["Every transition is moved up by 1.36 eV, which makes the least direct gap 2.53 eV, as in HSE06. That is also its band gap.", "The transition across r²SCAN+rVV10's least direct gap is forbidden or nearly so: its Kane energy 2|p|²/m is under 0.01 eV. The first transition at that point whose mean Kane energy is 1 eV or more lies 2.85 eV higher.", "Some polarisation reaches 1 per μm at 2.53 eV, and at 2.86 eV all of them do, a spread of 0.33 eV. The first polarisation lies at 28° from b and the last at 52° from c, 43° apart.", "Up to 10 eV, the mean ε₂, smoothed by 0.1 eV, has peaks of 0.81 at 2.7 eV and 4.8 at 5.8 eV.", "The mean index rises by 0.2788 from 656 to 486 nm, for an Abbe number of 4.6, which doesn't count, since the crystal absorbs at or near those wavelengths.", "Sunlight (AM1.5G) offers 5.8 mA/cm² above the band gap of 2.53 eV, of which a film 500 nm thick on a mirror, with no reflection at its front, absorbs 5.5. With only the radiative loss of a perfect absorber with that gap, a film's efficiency would be 11.3%. That is as uncertain as the absorption near the edge.", "The shift exceeds the gap that it corrects, so the strength of the absorption near the edge is uncertain. Where that absorption is strong, the index is uncertain too, even at long wavelengths. In a magnet one shift for all transitions is crude, and those within an ion's own shell, which colour many such crystals, are missing. With Np, spin–orbit coupling could lower the edge by anything from almost nothing to about 1.2 eV, and no value from this spectrum is corrected for that. If p, d or f levels of Np form a band edge, spin–orbit coupling mixes them, which can brighten a weak or forbidden transition, though not one that parity forbids, and can shrink the spread between polarisations. r²SCAN+rVV10 misplaces the f levels of Np, so the transitions from or to them are unreliable."]}, "run_times": {"this_property": ["HSE06 single point with band energies, with its SCF unconverged, 2 runs (24 atoms, 12 k-points, bands at 6 k-points, spin-polarised): 87 s to 3.6 min each on 32 vCPUs.", "PBEsol+U single point, with its SCF unconverged (24 atoms, 4 k-points, spin-polarised): 80 s on 4 vCPUs (Intel Xeon).", "PBEsol+U single point, 2 runs (24 atoms, 4 k-points, spin-polarised): 25 s to 2.9 min each on 4 vCPUs (Intel Xeon).", "PBEsol+U search for the lowest filling of the orbitals (24 atoms, 4 k-points, spin-polarised, light settings): 5.6 min on 4 vCPUs (Intel Xeon).", "HSE06 single point with band energies (24 atoms, 12 k-points, bands at 6 k-points, spin-polarised): 13 min on 32 vCPUs (Intel Xeon).", "r²SCAN+rVV10 single point with independent-particle optics, with its SCF unconverged, 2 runs (24 atoms, 96 k-points, spin-polarised): 14 min (1 k-point for the optics, 85 empty bands) and 16 min (164 empty bands) on 16 vCPUs (Intel Xeon).", "r²SCAN+rVV10 single point with independent-particle optics, 2 runs (24 atoms, 96 k-points, spin-polarised): 14 min (1 k-point for the optics, 85 empty bands) and 65 min (164 empty bands, k·p interpolation between the k-points) on 32 vCPUs (Intel Xeon).", "Together these used 60 vCPU-hours."]}}